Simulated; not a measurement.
{"formula": "CrSn2F6", "space_group": "P-1", "property": "relaxed structure and formation energy", "method": {"name": "r²SCAN+U+rVV10 (U = 1 eV on Cr)", "program": "dft", "known_error": "On oxides and halides with a U in our tests, it missed measured formation enthalpies by 0.03 eV per atom and volumes by 2% on average; but in 131 F-rich crystals, r²SCAN+rVV10, mostly without a U, made every volume smaller than the measured one, by 6% on average. Its competing phases and elements may have used any of our builds. Put on one zero, their energies agreed within 0.13 meV per atom in nine of ten, but about one magnetic run in fifty ended in another state."}, "notes": ["The values with spin–orbit coupling rest on a further run, with no atom moved and the spins started along c. All the others leave it out.", "The hull is built from a list of measured and predicted phases of these elements, in the same method. Most of those were relaxed by a learned potential and then loosely by DFT, which in a few left the potential's cell as it was.", "The energies of the metals with a U, and of O₂, F₂ and Cl₂, each have a shift that is fitted to measured formation enthalpies.", "In our tests on fluorides of Cr and Co, the method favoured the metal's higher valence by about 0.2 eV per metal atom, which bears on the energy above the hull.", "A label such as F1 counts that element's sites, in the structure's order.", "The formation energy is relative to Cr's fitted energy, grey Sn and F₂'s fitted energy.", "Our list of phases has no other structure of this formula, so none was compared.", "Its gap is called direct or indirect in the zone of the magnetic cell, which is twice as large as the crystal's primitive cell and folds its bands.", "In our tests on five chlorides and bromides, the gap in r²SCAN with a U was up to 1.5 eV too narrow. We have tested no fluoride, whose gap may be several eV too narrow.", "r²SCAN+U+rVV10 can choose the wrong magnetic order, or give one to a crystal that really has none."], "caution": "Some of these results are doubtful; see the notes after them.", "values": {"formation_energy_eV_per_atom": -2.491, "energy_above_hull_meV_per_atom": 76, "band_gap_eV": 1.96, "gap_is_direct": false, "least_direct_gap_eV": 2.02, "density_g_per_cm3": 4.83, "volume_Å3_per_atom": 15.4, "magnetic_order": "antiferromagnetic", "kind_of_order_is_decided_in_this_method": false, "net_moment_μB_per_formula_unit": 0.0, "formation_energy_with_spin_orbit_eV_per_atom": -2.484, "band_gap_with_spin_orbit_eV": 1.94, "dimensions_of_bonding": 2, "is_polar": false, "nearest_neighbours_Å": {"Cr–F": 1.97, "Sn–F": 2.15}, "neighbours": {"Cr": "6 F (2 at 1.97, 2 at 2.00 and 2 at 2.46 Å)", "Sn": "4 F (2 at 2.15, 1 at 2.20 and 1 at 2.23 Å) [SnF₄, all to one side, with angles of 69 to 116°]", "F1": "1 Cr at 1.97 Å and 1 Sn at 2.15 Å (Cr–F–Sn 129°)", "F2": "1 Cr at 2.00 Å and 1 Sn at 2.15 Å (Cr–F–Sn 115°)", "F3": "2 Sn at 2.20 and 2.23 Å (111° apart) and 1 Cr at 2.46 Å"}, "shortest_distances_of_other_pairs_Å": {"Cr–Sn": 3.5, "Sn–Sn": 3.57}, "lowest_mixture_of_other_formulas": [{"formula": "SnF2", "space_group": "Pbcn", "share_of_atoms": 0.5, "formation_energy_eV_per_atom": -2.426, "structure_is_from": "our own calculations"}, {"formula": "CrF3", "space_group": "R-3c", "share_of_atoms": 0.444, "formation_energy_eV_per_atom": -3.045, "structure_is_from": "the Materials Project"}, {"formula": "Sn", "share_of_atoms": 0.056}], "energy_above_that_mixture_meV_per_atom": 76}, "structure": {"cell": {"a": 4.71, "b": 5.232, "c": 6.031, "alpha": 70.01, "beta": 84.27, "gamma": 91.94}, "sites": [["Cr", "1a", 0, 0, 0], ["Sn", "2i", 0.334, 0.3601, 0.3089], ["F", "2i", -0.0705, 0.3056, 0.7147], ["F", "2i", -0.0539, 0.2236, 0.2103], ["F", "2i", 0.5567, 0.721, 0.0278]], "relaxed_in": "r²SCAN+U+rVV10 (U = 1 eV on Cr)", "before_relaxation": {"source": "a calculated one from the Alexandria database", "space_group": "P-1", "cell": {"a": 4.877, "b": 5.573, "c": 6.2, "alpha": 71.33, "beta": 82.64, "gamma": 78.87}, "sites": [["Cr", "1a", 0, 0, 0], ["Sn", "2i", 0.3485, 0.3705, 0.2998], ["F", "2i", 0.0116, 0.319, 0.7221], ["F", "2i", 0.0304, 0.2016, 0.2155], ["F", "2i", 0.461, 0.7256, 0.0243]]}}, "notes_on_the_results": {"notes": ["DFT reaches this structure both by itself and after a learned potential has taken the relaxation's first steps. No distortion of lower symmetry was looked for, except any that an order of spins or orbitals brings, so the crystal may be unstable against one.", "The lowest orders that were compared lie within 1 meV per magnetic atom of each other, so in this method the crystal would order only below about 10 K, if at all, unless other pairs of spins couple more strongly.", "The crystal's relaxation moved far from the starting structure.", "Through its 6 F, Cr shares edges with 2 Sn, and corners with 4 Sn. Through its 4 F, Sn shares edges with 1 Cr and 1 Sn, and corners with 2 Cr.", "The strongest bonds, judged by their lengths, form layers, and the shortest contact between those is F–F at 2.69 Å.", "The SnF₂ in the mixture lies 5 meV per atom below a measured form, which is in space group C2/c (COD 1523455).", "The magnetic order is undecided, since the lowest states are too close to rank with confidence.", "The gap depends on the order: in r²SCAN+U+rVV10 and on the same k-points, another state, with a net moment of 4.0 μB per formula unit, has a gap that is 0.10 eV narrower.", "Occupations of the d shells' natural orbitals, out of 1 for each spin, with U = 1 eV on Cr: Cr, majority 0.99 × 2, 0.98, 0.95, 0.18 and minority 0.13, 0.06, 0.05, 0.03 × 2.", "The electrons with a U may settle in several states, and this is the lowest that a search found in this cell."]}, "run_times": {"relaxation_and_ground_state": ["The learned potential PET-OMat, first guess at the structure, which DFT may not use (9 atoms): 12 s on 4 vCPUs (AMD EPYC).", "r²SCAN+U+rVV10 single point, 9 runs (spin-polarised): from 12 s (9 atoms, 60 k-points) to 17 s (9 atoms, 80 k-points, light settings) on 4 vCPUs (AMD EPYC), summing to 2.1 min.", "r²SCAN+U+rVV10 single point, 14 runs (spin-polarised, light settings): from 7 s (9 atoms, 96 k-points) to 18 s (18 atoms, 96 k-points) on 16 vCPUs (AMD EPYC), summing to 2.5 min.", "r²SCAN+U+rVV10 search for the lowest filling of the orbitals, 3 runs (spin-polarised, light settings): from 11 s (9 atoms, 18 k-points) to 16 s (18 atoms, 12 k-points) on 4 vCPUs (AMD EPYC), summing to 38 s.", "r²SCAN+U+rVV10 relaxation, 7 runs (spin-polarised): from 8 s (9 atoms, 48 k-points, 2 steps) to 32 s (18 atoms, 144 k-points, 2 steps) on 16 vCPUs, summing to 2.4 min.", "r²SCAN+U+rVV10 single point with band energies, 3 runs (18 atoms, spin-polarised): from 9 s (24 k-points, bands at 16 k-points) to 33 s (144 k-points, bands at 101 k-points) on 16 vCPUs, summing to 62 s.", "r²SCAN+U+rVV10+SOC single point with band energies (18 atoms, 24 k-points, bands at 16 k-points): 80 s on 16 vCPUs (AMD EPYC).", "Together these used 2.1 vCPU-hours."]}}